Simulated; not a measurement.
{"formula": "PbCo2V2O8", "space_group": "I4_1cd", "property": "relaxed structure and formation energy", "method": {"name": "r²SCAN+U (U = 2.3 eV on Co and 1 eV on V)", "program": "dft", "known_error": "On oxides and halides with a U in our tests, it missed measured formation enthalpies by 0.03 eV per atom and volumes by 1% on average. Its competing phases and elements may have used any of our builds. Put on one zero, their energies agreed within 0.13 meV per atom in nine of ten, but about one magnetic run in fifty ended in another state."}, "notes": ["A learned potential took the relaxation's first steps, and DFT finished it. No distortion of lower symmetry was looked for, except any that an order of spins or orbitals brings, so the crystal may be unstable against one.", "The values with spin–orbit coupling rest on a further run, with no atom moved and the spins started along c. All the others leave it out. In our tests on four compounds of Pb, formation energies lay 0.12 eV per atom below measured enthalpies on average without the coupling, and 0.03 below with it.", "The hull is built from a list of measured and predicted phases of these elements, in the same method. Most of those were relaxed by a learned potential and then loosely by DFT, which in a few left the potential's cell as it was.", "The energies of the metals with a U, and of O₂, F₂ and Cl₂, each have a shift that is fitted to measured formation enthalpies.", "A label such as O1 counts that element's sites, in the structure's order.", "The formation energy is relative to fcc Pb, Co's fitted energy, V's fitted energy and O₂'s fitted energy.", "Our list of phases has no other structure of this formula, so none was compared.", "In our tests on oxides, the gap in r²SCAN with a U missed measured ones by 0.5 eV on average, and was about as often too wide as too narrow.", "r²SCAN+U can choose the wrong magnetic order, or give one to a crystal that really has none."], "caution": "Some of these results are doubtful; see the notes after them.", "structure": {"cell": {"a": 12.371, "c": 8.479}, "sites": [["Pb", "8a", 0, 0, 0], ["Co", "16b", 0.1678, 0.1718, 0.333], ["V", "16b", 0.0795, 0.2634, 0.9644], ["O", "16b", 0.0018, 0.1758, 0.3657], ["O", "16b", 0.0049, 0.3528, 0.5608], ["O", "16b", 0.1569, 0.1874, 0.0925], ["O", "16b", 0.1606, 0.3292, 0.8284]], "relaxed_in": "r²SCAN+U (U = 2.3 eV on Co and 1 eV on V)", "before_relaxation": {"source": "a calculated one from the Materials Project", "space_group": "I4_1cd", "cell": {"a": 12.561, "c": 8.589}, "sites": [["Pb", "8a", 0, 0, 0], ["Co", "16b", 0.1679, 0.1707, 0.332], ["V", "16b", 0.0797, 0.2618, 0.9658], ["O", "16b", 0.0037, 0.1748, 0.3669], ["O", "16b", 0.0049, 0.3514, 0.5637], ["O", "16b", 0.1585, 0.1843, 0.0929], ["O", "16b", 0.1605, 0.3269, 0.828]]}}, "values": {"formation_energy_eV_per_atom": -1.961, "energy_above_hull_meV_per_atom": 0, "band_gap_eV": 2.72, "gap_is_direct": true, "least_direct_gap_eV": 2.72, "density_g_per_cm3": 5.68, "volume_Å3_per_atom": 12.48, "magnetic_order": "antiferromagnetic", "kind_of_order_is_decided_in_this_method": true, "net_moment_μB_per_formula_unit": 0.0, "formation_energy_with_spin_orbit_eV_per_atom": -1.935, "band_gap_with_spin_orbit_eV": 2.66, "dimensions_of_bonding": 3, "is_polar": true, "nearest_neighbours_Å": {"V–O": 1.7, "Co–O": 2.05, "Pb–O": 2.43}, "neighbours": {"Pb": "6 O (2 at 2.43, 2 at 2.45 and 2 at 2.98 Å) [4 more O at 3.12 to 3.20 Å]", "Co": "6 O at 2.05 to 2.13 Å [CoO₆ octahedron, angles 83 to 97°]", "V": "4 O (1 at 1.70 and 3 at 1.73 Å) [VO₄ tetrahedron, angles 106 to 113°]", "O1 and O2": "1 V at 1.70 to 1.73 Å, 1 Co at 2.07 to 2.09 Å (V–O–Co 124 to 132°) and 1 Pb at 2.43 to 2.45 Å", "O3": "1 V at 1.73 Å and 2 Co at 2.05 and 2.13 Å", "O4": "1 V at 1.73 Å, 2 Co at 2.09 and 2.12 Å and 1 Pb at 2.98 Å"}, "shortest_distances_of_other_pairs_Å": {"Co–Co": 2.9, "Pb–Co": 3.29, "Co–V": 3.38, "Pb–V": 3.42, "V–V": 3.67}, "lowest_mixture_of_other_formulas": [{"formula": "Co3V2O8", "space_group": "Cmce", "share_of_atoms": 0.667, "formation_energy_eV_per_atom": -1.917, "structure_is_from": "the Materials Project"}, {"formula": "Pb3V2O8", "space_group": "C2", "share_of_atoms": 0.333, "formation_energy_eV_per_atom": -2.009, "structure_is_from": "the Materials Project"}], "energy_above_that_mixture_meV_per_atom": -13}, "notes_on_the_results": {"notes": ["Through its 6 O, Pb shares faces with 2 Co, and corners with 2 Co and 6 V. Through its 6 O, Co shares a face with 1 Pb, edges with 2 Co, and corners with 1 Pb and 6 V. Through its 4 O, V shares corners with 3 Pb and 6 Co.", "The relaxed crystal is itself among the listed phases, one from the Materials Project, and the Materials Project or the COD lists a sample in its space group.", "Occupations of the d shells' natural orbitals, out of 1 for each spin, with U = 2.3 eV on Co and 1 eV on V: Co, majority 1.00 × 2, 0.99, 0.98 × 2 and minority 0.99 × 2, 0.12, 0.11, 0.04; V, 0.36, 0.34 × 2, 0.30, 0.29 in both spins.", "The electrons with a U may settle in several states, and this is the lowest that a search found in this cell.", "The band gap is direct, at Γ."]}, "run_times": {"relaxation_and_ground_state": ["The learned potential PET-OMat, first guess at the structure, which DFT may not use (52 atoms): 14 s on 4 vCPUs (AMD EPYC).", "r²SCAN+U single point, 38 runs (spin-polarised): from 19 s (52 atoms, 3×3×3 k-mesh) to 2.2 min (104 atoms, 12 k-points, light settings) on 16 vCPUs, summing to 39 min.", "r²SCAN+U single point (52 atoms, 3×3×3 k-mesh, light settings): 37 s on 4 vCPUs (Intel Xeon).", "r²SCAN+U search for the lowest filling of the orbitals (52 atoms, 2×2×2 k-mesh, spin-polarised, light settings): 11 min on 16 vCPUs (AMD EPYC).", "r²SCAN+U search for the lowest filling of the orbitals (52 atoms, 2×2×2 k-mesh, spin-polarised, light settings): 1.8 min on 4 vCPUs (Intel Xeon).", "r²SCAN+U relaxation (52 atoms, 3×3×3 k-mesh, spin-polarised, 5 steps): 65 s on 16 vCPUs (Intel Xeon).", "r²SCAN+U single point with band energies, 3 runs (52 atoms, spin-polarised): from 67 s (81 k-points, bands at 4 k-points) to 1.8 min (81 k-points, bands at 32 k-points) on 16 vCPUs (Intel Xeon), summing to 4.0 min.", "r²SCAN+U+SOC single point with band energies (52 atoms, 3×3×3 k-mesh, bands at 8 k-points): 2.7 min on 16 vCPUs (Intel Xeon).", "Together these used 15 vCPU-hours."]}}